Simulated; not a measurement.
{"formula": "Hg2Cd2ZnTe5", "space_group": "I-4m2", "property": "point defect", "of": {"defect": "Te vacancy", "site": ["Te", "2c", 0, 0.5, 0.25]}, "method": {"name": "HSE06 supercell at one k-point, with the atoms held where r²SCAN+rVV10 left them after a search in PBEsol, and corrected for its size", "program": "VASP 6.6.1, with our DFT code for the band gap and the permittivities, and pydefect 0.10.1 for the correction", "known_error": "Seven anion vacancies' levels were 0.5 eV from measured ones on average."}, "notes": ["Only the nearest neighbours are listed, so longer bonds may be left out.", "The remaining notes are on the crystal's structure and ground state.", "The ground state's two gaps alone don't show whether spin–orbit coupling has inverted the bands.", "With spin–orbit coupling a gap in r²SCAN+rVV10 is usually too narrow, unless the bands are inverted, so it needn't be nearer the real one than the gap without."], "caution": "The crystal's structure or ground state is in some doubt; see the notes after the results.", "structure": {"cell": {"a": 4.536, "c": 32.356}, "sites": [["Hg", "4e", 0, 0, 0.1985], ["Cd", "4e", 0, 0, 0.4046], ["Zn", "2a", 0, 0, 0], ["Te", "2c", 0, 0.5, 0.25], ["Te", "4f", 0, 0.5, 0.0438], ["Te", "4f", 0, 0.5, 0.6467]], "relaxed_in": "r²SCAN+rVV10", "starting_structure": "a calculated one, made by putting other elements into a structure from the Materials Project or the Crystallography Open Database and relaxing it with the learned potential PET-OMat"}, "values": {"host_band_gap_eV": 0.88, "stable_charges": [2, 0], "transition_levels": [{"charges": "+2/0", "above_valence_band_eV": 0.59, "below_conduction_band_eV": 0.28}]}, "ground_state": {"method": "r²SCAN+rVV10", "program": "our DFT code", "energy_above_hull_meV_per_atom": 11, "magnetic_order": "none"}, "notes_on_the_results": {"notes": ["Charges from +2 to −4 were calculated, in a supercell of 50 atoms whose images lie 10.1 Å apart. There, at one mean-value k-point, away from Γ, VASP relaxed 22 defect structures with PBEsol, and then, with r²SCAN+rVV10, the best at each charge that the defect held. A relaxation stops, often at its first step in the second functional, once it is predicted to gain under 4 meV more in the first or 8 meV in the second, and that gain is counted. One that runs out of steps may have up to 50 meV left. The size correction (after Kumagai and Oba) uses a static permittivity taken as 12.7 to 14.3 by axis. In our DFT code's perturbation theory with r²SCAN a polar vibration is too near zero in frequency to fix the permittivity, and that vibration is taken as real and very soft. That functional gives this crystal a direct gap of only 0.49 eV, so the permittivity is a rough one, from a coarse k-mesh that avoids the points of high symmetry. Of three sites it is on the one that is lowest at a charge of +2, by 0.37 and 0.72 eV in PBEsol. Its other charges were started only there, and on another site its levels may differ.", "VASP then ran HSE06 on five of the defect's structures and on the perfect cell, with the atoms held. Those are the states that were stable in r²SCAN or might become so, and the hybrid hasn't tested any other charge. The valence-band top is the perfect cell's highest level, moved by r²SCAN's step from its k-point to the true top, and the gap of 0.9 eV is HSE06's by our DFT code. These values leave out spin–orbit coupling, which narrows the ground state's gap by 0.24 eV.", "As the Fermi level rises through the gap, the defect's charge goes from +2 to 0. (+2/0) lies 0.59 eV above the valence-band top and 0.28 eV below the conduction-band bottom. It takes more than one electron at once (negative U), and there the charge +1 lies 0.26 eV higher by a hydrogen-like estimate. No negative state was found to be stable in the gap (though the crossing (0/−1) lies only 0.36 eV inside the conduction band).", "Counting from the valence-band top, the study from r²SCAN+rVV10's energies, in the same gap, has (+2/0) at 0.33 eV.", "At a charge of +2, its 4 nearest Hg (at first 2.81 Å away) move about 0.65 Å outwards. At a charge of 0, one Hg atom nearby moves 1.6 Å towards the site, and then has 1 Hg at 2.76 Å and 2 Te at 3.25 Å.", "The remaining notes are on the crystal's structure and ground state.", "In r²SCAN+rVV10, a gap as narrow as this crystal's is often half the real one, or less."]}, "run_times": {"this_property": ["Our DFT code, r²SCAN single point, 2 runs (10 atoms): 9 s (25 k-points) and 17 s (128 k-points) on 4 vCPUs (AMD EPYC).", "Our DFT code, r²SCAN single point with band energies, 2 runs (10 atoms, 81 k-points): 14 s (bands at 3 k-points) and 31 s (bands at 53 k-points) on 4 vCPUs (AMD EPYC).", "Our DFT code, HSE06 single point with band energies (10 atoms, 49 k-points, bands at 1 k-point): 2.0 min on 16 vCPUs (AMD EPYC).", "Our DFT code, r²SCAN single point with band energies (10 atoms, 81 k-points, bands at 4 k-points): 22 s on 4 vCPUs (Intel Xeon Platinum 8259CL).", "Our DFT code, r²SCAN DFPT permittivity and Born charges with their ground state (10 atoms, 25 k-points): 2.9 min on 16 vCPUs (Intel Xeon).", "Our DFT code, r²SCAN DFPT Γ-point phonons with their ground state (10 atoms, 25 k-points): 82 min on 4 vCPUs (Intel Xeon 6975P-C).", "pydefect, finite-size charge corrections, 30 runs: 2 to 3 s each on 4 vCPUs (AMD EPYC), summing to 65 s.", "Its runs, timed or not, include those on the perfect crystal, and the semilocal search for the defect's structures."]}}